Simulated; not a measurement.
{"formula": "ZrGeF6", "space_group": "P2/c", "property": "electric field gradients and quadrupole couplings", "method": {"name": "r²SCAN+rVV10", "program": "dft", "known_error": "In our tests on 74 crystals, 83 quadrupole couplings of various elements lay typically 10% from the measured ones, and within 25% four times in five, though small ones can be far off."}, "notes": ["The gradients are for atoms at rest. Vzz is the tensor's principal value of largest size. A coupling is the size of eQVzz/h, for the isotope's tabulated quadrupole moment Q (Stone, IAEA, INDC(NDS)-0833, 2021). A site's number counts its element's sites in the structure's order.", "The remaining notes are on the crystal's structure and ground state.", "The gap of a halide in r²SCAN+rVV10 is typically 25 to 35% too narrow, by our tests."], "structure": {"cell": {"a": 6.422, "b": 5.195, "c": 7.114, "beta": 118.74}, "sites": [["Zr", "2e", 0, 0.0363, 0.25], ["Ge", "2f", 0.5, 0.5902, 0.25], ["F", "4g", 0.105, 0.1963, 0.0173], ["F", "4g", 0.2424, 0.3112, 0.4174], ["F", "4g", 0.3256, 0.15, 0.8053]], "relaxed_in": "r²SCAN+rVV10", "starting_structure": "a guess, made by putting other elements into another crystal's structure, and relaxing or resizing it with learned potentials"}, "values": {"sites": {"Zr": {"Vzz_1e21_V_per_m2": -4.25, "asymmetry": 0.69, "isotope": "91Zr", "quadrupole_coupling_size_MHz": 18.1, "highest_NQR_line_MHz": 5.03}, "Ge": {"Vzz_1e21_V_per_m2": -13.1, "asymmetry": 0.5, "Vzz_axis": "along b", "isotope": "73Ge", "quadrupole_coupling_size_MHz": 62.3, "highest_NQR_line_MHz": 10.2}, "F1": {"Vzz_1e21_V_per_m2": 6.04, "asymmetry": 0.75}, "F2": {"Vzz_1e21_V_per_m2": 8.02, "asymmetry": 0.49}, "F3": {"Vzz_1e21_V_per_m2": 12.8, "asymmetry": 0.15}}}, "ground_state": {"method": "r²SCAN+rVV10", "program": "dft", "energy_above_hull_meV_per_atom": 18, "magnetic_order": "none"}, "notes_on_the_results": {"notes": ["By Löwdin's projections, Ge's p orbital along the axis of Vzz holds 0.50 electrons, and the two across it 0.32 each on average. These counts move charge from anions to cations, so they compare only between sites with like neighbours, and to about 0.03 electron. In our tests an imbalance of under 0.2 electron followed the gradient poorly.", "The remaining notes are on the crystal's structure and ground state.", "An estimate puts this formula's other structure higher. It rests on a stored DFT result in the DFT code's r²SCAN, shifted by a fit to the scale of the DFT code's r²SCAN+rVV10. Only the shift depends on a structure that a learned potential relaxed."]}, "run_times": {"this_property": ["r²SCAN+rVV10 single point with electric field gradients (16 atoms, 192 k-points): 8 s on 16 vCPUs (AMD EPYC).", "r²SCAN+rVV10 single point (16 atoms, 192 k-points): 10 s on 16 vCPUs (AMD EPYC).", "Together these used 4.8 vCPU-minutes."]}}